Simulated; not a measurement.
{"formula": "BiGa2CrO6", "space_group": "C2/c", "property": "altermagnetism and spin splitting", "method": {"name": "r²SCAN+U (U = 1 eV on Cr)", "program": "dft", "known_error": "Its classing of a given order agreed with a second analysis for all 137 antiferromagnets in our tests, so it is as sure as the calculated order and structure."}, "notes": ["The values leave out spin–orbit coupling.", "The remaining notes are on the crystal's structure and ground state.", "In our tests on oxides, the gap in r²SCAN with a U missed measured ones by 0.5 eV on average, and was about as often too wide as too narrow.", "r²SCAN+U can choose the wrong magnetic order, or give one to a crystal that really has none."], "structure": {"cell": {"a": 9.449, "b": 9.845, "c": 5.391, "beta": 96.79}, "sites": [["Bi", "4e", 0, 0.1133, 0.25], ["Ga", "8f", 0.1855, 0.4068, 0.3105], ["Cr", "4e", 0, 0.7082, 0.25], ["O", "8f", 0.102, 0.2788, 0.0914], ["O", "8f", 0.1254, 0.1439, 0.6371], ["O", "8f", 0.1405, 0.4311, 0.6374]], "relaxed_in": "r²SCAN+U (U = 1 eV on Cr)", "starting_structure": "a calculated one from the Alexandria database"}, "values": {"is_altermagnet": false, "largest_spin_moment_within_a_sphere_μB": 2.45}, "ground_state": {"method": "r²SCAN+U", "program": "dft", "energy_above_hull_meV_per_atom": 99, "magnetic_order": "antiferromagnetic"}, "notes_on_the_results": {"notes": ["In the calculated order, spins are opposed in all of the Cr–Cr pairs at 4.91 Å and in all at 5.22 Å. The real crystal's pattern can be another.", "It isn't an altermagnet, since an inversion takes one spin's atoms to the other's, which makes the two spins' bands the same at every k-point. None of the orders that were searched is one."]}}